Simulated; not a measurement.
{"formula": "Dy2Ru3Ga9", "space_group": "Cmcm", "property": "orbital make-up of the electronic states", "method": {"name": "r²SCAN, with Löwdin's projections of the states", "program": "our DFT code", "known_error": "In our tests on 61 crystals, our DFT code and VASP agreed within 0.05 eV on a centre and 1 point on a share nine times in ten, but another choice of orbitals often changes a share by 10 to 60% of itself, and typically moves a centre by 0.1 eV, or by 0.3 for an early metal's d and 0.7 for a metal's p."}, "notes": ["Our DFT code projects the states on free atoms' orbitals, made orthogonal by Löwdin's method, and our own script averages over energy, so counts and shares are approximate.", "A shell's centre is the mean energy of the middle 80% of its filled states, over all its element's atoms, and its marks are the means around their 10% and 90% points. Its count includes its share of the bonds, so a formally empty shell has one too.", "Energies are from the Fermi level, and states are counted down to −12 eV, or −17 for Dy 5d, Ga 4s and Ga 4p. A shell may have gaps between its marks, so its centre is a mean and needn't be a level. Weight in a distant band can pull a mark far out, and the centre too.", "Densities of states are of both spins, and are converged to about 5%, except beside narrow peaks and in dips. Those at the Fermi level are averaged over about 0.1 eV, so beside a steep edge they take in its tail.", "The rest of the states lies in shells that aren't named, such as most elements' outer s, or in no orbital, as between the atoms. Most metals' empty p shells aren't projected on, so their neighbours' counts and shares take in part of that weight.", "The d shell of Dy is wide enough to take in part of the neighbours' states, so its weight in the filled states and at the Fermi level can be too high.", "The remaining notes are on the crystal's structure and ground state.", "Dy is calculated as trivalent, with its 4f electrons held in the core, so their moment and levels are left out. Its PAW file is pslibrary's, regenerated with an added f projector that was set by agreement with VASP."], "values": {"filled_shells": {"Dy 5d": {"electrons_per_atom": 2.2, "centre_eV": -2.68, "lower_mark_eV": -7.0, "upper_mark_eV": -0.5}, "Ru 4d": {"electrons_per_atom": 7.5, "centre_eV": -2.16, "lower_mark_eV": -4.6, "upper_mark_eV": -0.7}, "Ga 4s": {"electrons_per_atom": 1.0, "centre_eV": -6.7, "lower_mark_eV": -9.9, "upper_mark_eV": -2.8}, "Ga 4p": {"electrons_per_atom": 2.0, "centre_eV": -3.6, "lower_mark_eV": -8.4, "upper_mark_eV": -0.8}}, "states_at_the_fermi_level_per_eV_per_atom": 0.43, "mean_states_per_eV_per_atom_in_ranges_from_the_fermi_level": {"−1.5 to 0 eV": 0.65, "−0.3 to 0 eV": 0.36, "0 to 0.3 eV": 0.43, "0 to 1.5 eV": 0.23}, "shares_at_the_fermi_level_percent": {"Ru 4d": 36, "Ga 4p": 35, "Dy 5d": 21, "Ga 4s": 3, "the rest": 3}, "states_at_the_fermi_level_per_eV_per_atom_of_its_element": {"Dy 5d": 0.64, "Ru 4d": 0.72, "Ga 4s": 0.023, "Ga 4p": 0.23}}, "structure": {"cell": {"a": 12.746, "b": 7.498, "c": 9.663}, "sites": [["Dy", "8g", 0.1617, 0.1635, 0.25], ["Ru", "4a", 0, 0, 0], ["Ru", "8e", 0.3232, 0, 0], ["Ga", "4c", 0, 0.8665, 0.25], ["Ga", "8f", 0, 0.3397, 0.0626], ["Ga", "8g", 0.1072, 0.5538, 0.25], ["Ga", "16h", 0.1632, 0.1744, 0.5758]], "relaxed_in": "r²SCAN", "starting_structure": "a calculated one from the Materials Project"}, "ground_state": {"method": "r²SCAN", "program": "our DFT code", "energy_above_hull_meV_per_atom": 0, "magnetic_order_without_4f_moments": "none"}, "notes_on_the_results": {"notes": ["Within 1.5 eV of the Fermi level the density of states, per eV and atom and averaged over about 0.1 eV, is highest (1.11) at −1.45 eV. It stays above half of that from −2.23 to −0.63 eV, which reaches beyond those 1.5 eV. Within 1.5 eV of the Fermi level it is lowest (0.065) at the upper end of that range."]}, "run_times": {"this_property": ["Our DFT code, r²SCAN single point with density of states (28 atoms, 144 k-points, 700-point k-mesh for the density of states): 1.9 min on 16 vCPUs (AMD EPYC)."]}}